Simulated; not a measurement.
{"formula": "C14H12N2O3", "space_group": "P-1", "property": "spin–orbit splittings at the band edges", "method": {"name": "r²SCAN with spin–orbit coupling", "program": "dft", "known_error": "In our tests on 11 semiconductors with no atom heavier than tellurium, r²SCAN's split-off energies were typically 5% under the measured ones (in Carrier and Wei, arXiv:cond-mat/0403409), while its gaps are usually too narrow, and its spin splittings have had only one test against measurement (Sakano et al., arXiv:1205.3005)."}, "notes": ["The bands, and so the gap, were made self-consistent with spin–orbit coupling, with no atom moved.", "The crystal has an inversion, which with time reversal keeps every level twofold, so no band's spins are split.", "Coordinates of k are in the reciprocal axes of the conventional cell.", "The remaining notes are on the crystal's structure and ground state.", "In a crystal of molecules, the gap in r²SCAN+rVV10 was typically 35 to 45% narrower than by G₀W₀ in our tests."], "values": {"r²SCAN_gap_without_the_coupling_eV": 2.98, "r²SCAN_gap_with_the_coupling_eV": 2.98, "valence_top_at": "zone-boundary point k = (0.5, −0.5, 0)", "conduction_bottom_at": "near k = (0.54, −0.33, 0)", "valence_spin_splitting_meV": 0, "valence_spin_splitting_coefficient_α_eV_Å": 0, "conduction_spin_splitting_meV": 0, "conduction_spin_splitting_coefficient_α_eV_Å": 0}, "structure": {"cell": {"a": 5.703, "b": 7.66, "c": 13.351, "alpha": 90.18, "beta": 100.6, "gamma": 108.01}, "sites": [["C", "2i", -0.0013, 0.2224, 0.4833], ["C", "2i", 0.0162, 0.3255, 0.5802], ["C", "2i", 0.042, 0.4974, 0.7674], ["C", "2i", 0.0466, 0.5962, 0.8646], ["C", "2i", 0.1881, 0.6158, 0.2871], ["C", "2i", 0.2014, 0.7044, 0.3794], ["C", "2i", 0.2296, 0.8564, 0.0512], ["C", "2i", 0.2273, 0.1629, 0.3637], ["C", "2i", 0.2449, 0.4445, 0.6326], ["C", "2i", 0.2591, 0.5274, 0.7271], ["C", "2i", 0.3207, 0.1567, 0.8424], ["C", "2i", 0.3431, 0.7287, 0.0258], ["C", "2i", 0.3572, 0.9841, 0.1321], ["C", "2i", 0.4119, 0.02, 0.8136], ["H", "2i", 0.049, 0.8536, 0.0077], ["H", "2i", 0.0893, 0.0267, 0.3568], ["H", "2i", 0.1875, 0.237, 0.2963], ["H", "2i", 0.1441, 0.1686, 0.801], ["H", "2i", 0.2754, 0.0872, 0.1514], ["H", "2i", 0.3547, 0.6359, 0.2549], ["H", "2i", 0.3457, 0.5161, 0.9321], ["H", "2i", 0.3781, 0.7978, 0.4205], ["H", "2i", 0.3082, 0.9246, 0.7488], ["H", "2i", 0.411, 0.4702, 0.5995], ["H", "2i", 0.4167, 0.1535, 0.3747], ["H", "2i", 0.4387, 0.6146, 0.7694], ["O", "2i", 0.1183, 0.335, 0.1284], ["O", "2i", 0.1928, 0.8909, 0.5619], ["O", "2i", 0.2194, 0.2647, 0.4532], ["N", "2i", 0.2486, 0.6067, 0.9399], ["N", "2i", 0.4394, 0.2813, 0.9202]], "relaxed_in": "r²SCAN+rVV10", "starting_structure": "a measured one from the Crystallography Open Database"}, "ground_state": {"method": "r²SCAN+rVV10", "program": "dft", "energy_above_hull_meV_per_atom": 198, "magnetic_order": "none"}, "notes_on_the_results": {"notes": ["Without the coupling, neither edge is a threefold level that lies clear of the other bands, so no split-off energy is given.", "The remaining notes are on the crystal's structure and ground state.", "Its volume ends 5% smaller than in the measured structure from which it began. The calculation leaves out thermal and zero-point expansion."]}, "run_times": {"this_property": ["r²SCAN single point, 2 runs (62 atoms): 10 s (24 k-points) and 35 s (96 k-points) on 16 vCPUs (Intel Xeon).", "r²SCAN single point with band energies, 3 runs (62 atoms, 24 k-points): from 19 s (bands at 30 k-points) to 41 s (bands at 82 k-points) on 16 vCPUs (Intel Xeon), summing to 84 s.", "r²SCAN+SOC single point with band energies (62 atoms, 24 k-points, with a search for the band edges over many further k-points): 42 s on 16 vCPUs (Intel Xeon).", "Together these used 46 vCPU-minutes."]}}